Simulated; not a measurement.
{"formula": "Na4Be3O5", "space_group": "C2/c", "property": "relaxed structure and formation energy", "method": {"name": "r²SCAN", "program": "dft", "known_error": "On oxides and halides in our tests, it missed measured formation enthalpies by 0.07 eV per atom and volumes by 1% on average. Its competing phases and elements may have used any of our builds. Put on one zero, their energies agreed within 0.13 meV per atom in nine of ten, but about one magnetic run in fifty ended in another state."}, "notes": ["A learned potential took the relaxation's first steps, and DFT finished it. No distortion of lower symmetry was looked for, except any that an order of spins or orbitals brings, so the crystal may be unstable against one.", "The hull is built from a list of measured and predicted phases of these elements, in the same method. Most of those were relaxed by a learned potential and then loosely by DFT, which in a few left the potential's cell as it was.", "A label such as Na1 counts that element's sites, in the structure's order.", "The formation energy is relative to bcc Na, hcp Be and O₂ molecules.", "Our list of phases has no other structure of this formula, so none was compared.", "The gap in r²SCAN is typically 20 to 30% too narrow, by our tests."], "values": {"formation_energy_eV_per_atom": -2.208, "energy_above_hull_meV_per_atom": 18, "cohesive_energy_eV_per_atom": 4.7, "band_gap_eV": 4.03, "gap_is_direct": false, "least_direct_gap_eV": 4.16, "density_g_per_cm3": 2.47, "volume_Å3_per_atom": 11.15, "magnetic_order": "none", "dimensions_of_bonding": 3, "is_polar": false, "nearest_neighbours_Å": {"Be–O": 1.49, "Na–O": 2.24}, "neighbours": {"Na1": "5 O at 2.24 to 2.66 Å [1 more O at 3.09 Å]", "Na2": "6 O at 2.32 to 2.67 Å", "Be1 and Be3": "3 O at 1.49 to 1.55 Å [BeO₃ trigonal plane]", "Be2": "4 O (2 at 1.63 and 2 at 1.67 Å) [BeO₄ tetrahedron, angles 97 to 120°]", "O1": "2 Be at 1.49 and 1.51 Å (180° apart) and 4 Na (2 at 2.64 and 2 at 2.66 Å)", "O2": "2 Be at 1.55 and 1.63 Å (80° apart) and 4 Na at 2.24 to 2.48 Å", "O3": "2 Be at 1.54 and 1.67 Å (78° apart) and 5 Na at 2.36 to 2.67 Å"}, "shortest_distances_of_other_pairs_Å": {"Be–Be": 2.01, "Na–Be": 2.68, "Na–Na": 2.79}, "lowest_mixture_of_other_formulas": [{"formula": "Na2BeO2", "space_group": "P2_1/c", "share_of_atoms": 0.833, "formation_energy_eV_per_atom": -2.075, "structure_is_from": "the Materials Project"}, {"formula": "BeO", "space_group": "P6_3mc", "share_of_atoms": 0.167, "formation_energy_eV_per_atom": -2.978, "structure_is_from": "the Materials Project"}], "energy_above_that_mixture_meV_per_atom": 18}, "structure": {"cell": {"a": 9.023, "b": 7.056, "c": 9.478, "beta": 117.48}, "sites": [["Na", "8f", 0.1712, 0.1229, 0.0963], ["Na", "8f", 0.1767, 0.4216, 0.5745], ["Be", "4e", 0, 0.2337, 0.25], ["Be", "4e", 0, 0.5186, 0.25], ["Be", "4e", 0, 0.8085, 0.25], ["O", "4e", 0, 0.0219, 0.25], ["O", "8f", 0.0525, 0.3273, 0.894], ["O", "8f", 0.1516, 0.3618, 0.2862]], "relaxed_in": "r²SCAN", "before_relaxation": {"source": "a calculated one from the Open Quantum Materials Database", "space_group": "C2/c", "cell": {"a": 9.006, "b": 7.069, "c": 9.505, "beta": 117.61}, "sites": [["Na", "8f", 0.1695, 0.1217, 0.0955], ["Na", "8f", 0.1777, 0.4214, 0.5748], ["Be", "4e", 0, 0.2333, 0.25], ["Be", "4e", 0, 0.5181, 0.25], ["Be", "4e", 0, 0.8082, 0.25], ["O", "4e", 0, 0.0213, 0.25], ["O", "8f", 0.0531, 0.3276, 0.8945], ["O", "8f", 0.153, 0.361, 0.286]]}}, "notes_on_the_results": {"notes": ["Through its 5 O, Na1 shares a face with 1 Na, edges with 3 Na and 2 Be, and corners with 8 Na (Na–O–Na 100 to 154°) and 6 Be. Through its 6 O, Na2 shares a face with 1 Na, edges with 4 Na and 3 Be, and corners with 10 Na (Na–O–Na 100 to 163°) and 6 Be. Through its 3 O, Be1 shares edges with 4 Na and 1 Be, and corners with 6 Na and 1 Be (Be–O–Be 180°). Through its 4 O, Be2 shares edges with 6 Na and 2 Be, and corners with 6 Na. Through its 3 O, Be3 shares an edge with 1 Be, and corners with 12 Na and 1 Be (Be–O–Be 180°).", "The relaxed crystal is itself among the listed phases, one built by analogy with a form of K₄Be₃O₅.", "No moments survive from a start with parallel spins.", "The band gap is indirect, from a point near k = (0.65, 0, −0.67) to Γ. The least direct gap lies at Γ. Here k is in the reciprocal axes of the conventional cell."]}, "run_times": {"relaxation_and_ground_state": ["The learned potential PET-MAD, first guess at the structure, which DFT may not use (24 atoms): 15 s on 4 vCPUs (AMD EPYC).", "r²SCAN single point, 2 runs (24 atoms): 5 s (45 k-points, spin-polarised) and 10 s (180 k-points) on 16 vCPUs (Intel Xeon).", "r²SCAN relaxation (24 atoms, 45 k-points, 6 steps): 11 s on 16 vCPUs (Intel Xeon).", "r²SCAN single point with band energies (24 atoms, 45 k-points, bands at 78 k-points): 14 s on 16 vCPUs (Intel Xeon).", "r²SCAN single point with band energies, 2 runs (24 atoms, 45 k-points, bands at 15 k-points): 15 to 21 s each on 4 vCPUs (Intel Xeon).", "Together these used 14 vCPU-minutes."]}}